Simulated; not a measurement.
{"formula": "MgFe3B2", "space_group": "P6_422", "property": "plasma frequency and Fermi velocity", "method": {"name": "r²SCAN", "program": "The DFT code and BoltzTraP2 26.3.1", "known_error": "In our tests on 28 metals, its plasma frequencies missed the measured ones by 13% in the median and were mostly too high, most of all in the magnets Fe and FeSn, at 1.7 and 2.6 times the measured."}, "notes": ["BoltzTraP2 interpolated the bands from 105 irreducible k-points. The sums over the Fermi surface are at 300 K, without spin–orbit coupling. The plasma frequency is Drude's, unscreened. All electrons are taken to have one mean free path λ, which isn't calculated. Correlations that make electrons heavier are left out.", "These are the figures of the magnetic order that is given, and can change much with that order.", "The remaining notes are on the crystal's structure and ground state.", "r²SCAN puts the magnetic metals Cr, Fe and Co too low in energy beside many of their compounds, so one that has been made can seem unstable, most of all where that element is among its competing phases.", "r²SCAN can give a metal moments that are too large, or that the real one lacks, and can choose the wrong order."], "values": {"plasma_frequency_eV": 1.83, "rms_fermi_velocity_1e5_m_per_s": 1.87, "resistivity_times_mean_free_path_1e-16_ohm_m2": 31.1, "lowest_plasma_frequency_eV": 1.82, "highest_plasma_frequency_eV": 1.85, "resistivity_times_mean_free_path_along_best_axis_1e-16_ohm_m2": 29.9, "resistivity_times_mean_free_path_along_worst_axis_1e-16_ohm_m2": 33.8, "spin_polarisation_of_current_percent": -2}, "structure": {"cell": {"a": 4.934, "c": 8.881}, "sites": [["Mg", "3a", 0, 0, 0], ["Fe", "3d", 0.5, 0, 0.5], ["Fe", "6f", 0.5, 0, 0.2104], ["B", "6i", 0.395, 0.79, 0]], "relaxed_in": "r²SCAN", "starting_structure": "a guess, made by putting other elements into another crystal's structure, and relaxing or resizing it with learned potentials"}, "ground_state": {"method": "r²SCAN", "program": "dft", "energy_above_hull_meV_per_atom": 63, "magnetic_order": "ferromagnetic"}, "notes_on_the_results": {"notes": ["The plasma frequency is 1.82 eV in the ab plane and 1.85 along c, with a root mean square of 1.83.", "The resistivity times λ is 29.9 × 10⁻¹⁶ Ω m² in the ab plane and 33.8 along c, with a harmonic mean of 31.1.", "The mean plasma frequency is 1.28 eV for the majority spin and 1.31 eV for the minority spin, which add in squares. In these sums the two spins have 0.10 and 0.28 states per eV and atom, with root-mean-square velocities of 2.60 and 1.55 × 10⁵ m/s. With one relaxation time, the current's spin polarisation is 2%, in favour of the minority spin."]}, "run_times": {"this_property": ["r²SCAN single point with band energies, 3 runs (18 atoms, 600 k-points, spin-polarised): from 36 s (bands at 105 k-points) to 3.3 min (bands at 320 k-points) on 16 vCPUs (Intel Xeon), summing to 4.7 min.", "BoltzTraP2, band interpolation and Boltzmann transport, 2 runs (18 atoms): 3 s (13 bands, 56 irreducible k-points) and 4 s (14 bands, 105 irreducible k-points) on 4 vCPUs (Intel Xeon).", "Together these used 75 vCPU-minutes."]}}